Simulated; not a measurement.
{"formula": "TlZn(SO4)Cl", "space_group": "P2_1/c", "property": "lattice thermal conductivity", "of": {"temperature_K": 300}, "method": {"name": "the phonons' Boltzmann equation with three-phonon, four-phonon and isotope scattering, and wave-like tunnelling between branches, on forces from r²SCAN", "program": "The DFT code, phono3py 4.13 and FourPhonon 1.3, with our own scripts for the force constants", "known_error": "In our tests near 300 K, some in PBEsol, crystals that were too anharmonic for this method or had imaginary modes came out at 0.3 to 4 times the measured value."}, "notes": ["Wavevectors q are in the reciprocal axes of the conventional cell.", "The vibrations are calculated without spin–orbit coupling, which can shift them with such heavy atoms.", "The remaining notes are on the crystal's structure and ground state.", "The gap in r²SCAN is typically 20 to 30% too narrow, by our tests.", "With spin–orbit coupling a gap in r²SCAN is usually too narrow, so it needn't be nearer the real one than the gap without."], "caution": "Some of these results are doubtful; see the notes after them.", "structure": {"cell": {"a": 7.223, "b": 9.594, "c": 8.113, "beta": 94.11}, "sites": [["Tl", "4e", 0.1299, 0.0888, 0.291], ["Zn", "4e", 0.4053, 0.6997, 0.4623], ["S", "4e", 0.3884, 0.0624, 0.7282], ["Cl", "4e", 0.1231, 0.682, 0.5441], ["O", "4e", 0.2054, 0.0692, 0.6416], ["O", "4e", 0.385, 0.1431, 0.886], ["O", "4e", 0.4465, 0.5838, 0.2665], ["O", "4e", 0.4648, 0.6189, 0.8729]], "relaxed_in": "r²SCAN", "starting_structure": "a measured one from the Crystallography Open Database"}, "values": {"conductivity_W_per_m_K": null}, "ground_state": {"method": "r²SCAN", "program": "dft", "energy_above_hull_meV_per_atom": 0, "magnetic_order": "none"}, "notes_on_the_results": {"notes": ["The conductivity isn't settled, since the calculation gives its phonons a mean width of 42.0% of their frequencies, counting none as over 100%, which is too wide for the method, whose limit is 8%. That width may be the method's error, since the crystal has stiff bonds, with phonons up to 1231 cm⁻¹, and where such bonds swing, as in a molecular ion, this method can overstate four-phonon scattering. Without four-phonon scattering, whose calculated rates are unsure once they are so high, the mean width would be 8.0%. The fitted force constants give no imaginary phonon.", "The solution itself came to 0.57 W/(m K), as a mean over directions. That and the figures below may be far off, and count as no values. In our tests, crystals that were too anharmonic mostly came out at 0.4 to 0.9 times their measured conductivities, but CuI at 4 times. The force constants were fitted to the forces in 70 randomly displaced supercells, with Born charges found by perturbation theory with r²SCAN.", "By direction, the solution came to 0.61 W/(m K) along a, 0.55 along b and 0.55 along c, and its principal values are 0.52, 0.55 and 0.65. The lowest lies 31° from c.", "The heat capacity is 1.75 MJ/(m³ K). In displacements as large as classical thermal motion's, the cubic forces are 14% of the harmonic ones. The strongest bonds set that figure, which says little of a loosely held atom. Over all the modes, most of which carry little heat, the phonons' widths are on average 42.0% of their frequencies, and would be 8.0% without four-phonon scattering. Four-phonon collisions make 62% of the scattering of those that carry the heat.", "Half of the heat is carried by phonons below 54 cm⁻¹, and nine tenths below 349, in a spectrum that reaches 1231 and whose widest gap runs from 674 to 990. Half is carried by free paths of over 0.27 nm, in modes that hold 2.9% of the heat capacity. Half is carried by phonons that are faster than 1.0 km/s, and half by those that live longer than 0.38 ps. These medians follow whichever modes still carry the heat, so more scattering can raise them.", "By frequency, in steps of 50 cm⁻¹ from zero, the shares of the heat are 49, 11, 12, 10, 0, 1, 6, 3 and 2%, with 5% above 450. By branch, counted from the lowest at each wavevector, the first 6 carry 12, 15, 13, 2, 1 and 1%, and the other 90 together 57%.", "These are the 8 modes with the largest shares of the heat on this mesh of 175 wavevectors, each with its number of equivalent wavevectors, its frequency, speed and lifetime, and their joint share: branch 3 at q = (1/7, 0, 0), ×2, 19 cm⁻¹, 2.8 km/s, 1.8 ps, 5.0%; branch 3 at q = (0, 0, 1/5), ×2, 18 cm⁻¹, 2.2 km/s, 1.9 ps, 4.8%; branch 1 at q = (0, 1/5, 0), ×2, 10 cm⁻¹, 1.4 km/s, 5.2 ps, 4.2%; branch 2 at q = (1/7, 0, 0), ×2, 11 cm⁻¹, 1.6 km/s, 4.3 ps, 4.0%; branch 1 at q = (1/7, 0, 0), ×2, 9 cm⁻¹, 1.6 km/s, 4.1 ps, 3.9%; branch 2 at q = (0, 0, 1/5), ×2, 12 cm⁻¹, 1.4 km/s, 2.9 ps, 2.7%; branch 2 at q = (0, 1/5, 1/5), ×4, 16 cm⁻¹, 1.2 km/s, 1.8 ps, 1.9%; branch 2 at q = (1/7, 0, −1/5), ×2, 17 cm⁻¹, 1.3 km/s, 2.4 ps, 1.7%. The modes nearest Γ also stand for the longer waves that the mesh misses, so their shares, and those of the lowest frequencies, depend on the mesh. The four-phonon rates are sampled at random, so the lifetime and share of a mode that is scattered mostly that way can be far off.", "It would be 22% higher without four-phonon scattering, the same with one isotope of each element, and the same by relaxation times, which treat every collision as resisting the flow. Tunnelling between modes gives 93% of it, or 0.54 W/(m K), which is left out of the shares of the heat above. In grains of 100 nm, whose walls scatter every phonon, it is 0.57 W/(m K), or 100% as much. That includes 0.54 W/(m K) of tunnelling, which was calculated again with the walls' scattering added to the modes' widths. Of the heat in those grains, tunnelling aside, half is carried below 62 cm⁻¹ and nine tenths below 349, and the lowest three branches carry 39%. With tunnelling, the conductivity within such a grain is 0.61 W/(m K) along a, 0.55 along b and 0.55 along c. Tunnelling isn't calculated again for the mean values without four-phonon scattering and with one isotope of each element, but is held at 0.54 W/(m K).", "By the fitted force constants, the lowest optical mode at Γ is 27 cm⁻¹, moving the atoms mostly along b, with 95% of its kinetic energy on Tl; and the lowest mode of the waves that double the cell, at q = (1/2, 0, 0), is 12 cm⁻¹, with 75% of its kinetic energy on Tl and 15% on O. Under 40 cm⁻¹ the fit can be off by tens of cm⁻¹, and can hide a weak instability. A mode can be low because its atoms are heavy, so these shares needn't show which atom is held most loosely.", "At 300 K its phonons are strongly damped. Heat then also shifts their frequencies, which is left out, and can change the value by a third or more. The widths and the four-phonon share may be too high, and the conductivity too low, since the crystal has stiff bonds, with phonons up to 1231 cm⁻¹, and where such bonds swing, as in a molecular ion, this method can overstate four-phonon scattering.", "A separate calculation of its harmonic spectrum, by frozen waves, found no imaginary mode at its own wavevectors."]}, "run_times": {"this_property": ["Drawing of randomly displaced supercells: 6 s on 4 vCPUs (AMD EPYC).", "r²SCAN single point, 74 runs: from 10 s (96 atoms, 2 k-points) to 38 s (160 atoms, 4 k-points) on 16 vCPUs, summing to 23 min.", "r²SCAN DFPT permittivity and Born charges with their ground state (32 atoms, 16 k-points, further k-points of its own for the field's response): 33 s on 16 vCPUs (AMD EPYC).", "phono3py and FourPhonon, phonon Boltzmann transport with three-phonon scattering and randomly sampled four-phonon processes, after a fit of force constants to given forces (32 atoms, 175 three-phonon q-points): 11 min on 16 vCPUs (AMD EPYC).", "Together these used 9.1 vCPU-hours."]}}